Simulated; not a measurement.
{"formula": "UCI", "space_group": "C2/m", "property": "plasma frequency and Fermi velocity", "method": {"name": "r²SCAN+rVV10", "program": "The DFT code and BoltzTraP2 26.3.1", "known_error": "In our tests on 28 metals, its plasma frequencies missed the measured ones by 13% in the median and were mostly too high, most of all in the magnets Fe and FeSn, at 1.7 and 2.6 times the measured."}, "notes": ["BoltzTraP2 interpolated the bands from 3354 irreducible k-points. The sums over the Fermi surface are at 300 K, without spin–orbit coupling. The plasma frequency is Drude's, unscreened. All electrons are taken to have one mean free path λ, which isn't calculated. Correlations that make electrons heavier are left out.", "In reality an actinide's 5f bands are much changed by spin–orbit coupling and by correlation, which are left out, so these figures are only a rough guide wherever those bands reach the Fermi level.", "These are the figures of the magnetic order that is given, and can change much with that order.", "The remaining notes are on the crystal's structure and ground state.", "A partly filled 5f shell has several states in r²SCAN, and a calculation can end in one that is up to 0.1 eV per atom above the lowest, with another gap and another ranking of the magnetic orders. In our tests, r²SCAN's volumes for metals with moments on uranium ran from 4% too small to 7% too large.", "DFT can miss strong correlation in the 5f bands of uranium, so the real states at the Fermi level may be quite different.", "Without a U, r²SCAN+rVV10 can turn an insulating oxide or halide with moments into a metal.", "r²SCAN+rVV10 can give a metal moments that are too large, or that the real one lacks, and can choose the wrong order."], "caution": "Some of these results are doubtful; see the notes after them.", "structure": {"cell": {"a": 7.316, "b": 3.786, "c": 10.546, "beta": 93.17}, "sites": [["U", "4i", 0.1454, 0, 0.127], ["C", "4i", 0.4199, 0, 0.0335], ["I", "4i", 0.1683, 0, 0.6647]], "relaxed_in": "r²SCAN+rVV10", "starting_structure": "a calculated one from the Alexandria database"}, "values": {"plasma_frequency_eV": 0.75, "rms_fermi_velocity_1e5_m_per_s": 1.32, "resistivity_times_mean_free_path_1e-16_ohm_m2": 129, "lowest_plasma_frequency_eV": 0.06, "highest_plasma_frequency_eV": 1.18, "resistivity_times_mean_free_path_along_best_axis_1e-16_ohm_m2": 52.8, "resistivity_times_mean_free_path_along_worst_axis_1e-16_ohm_m2": null}, "ground_state": {"method": "r²SCAN+rVV10", "program": "dft", "energy_above_hull_meV_per_atom": 0, "magnetic_order": "antiferromagnetic"}, "notes_on_the_results": {"notes": ["The plasma frequency is 1.18 eV along b, 0.54 along a and 0.06 normal to the ab plane, with a root mean square of 0.75. On their own k-mesh, these sums have 0.30 states per eV and atom at the Fermi level.", "The resistivity times λ is 52.8 × 10⁻¹⁶ Ω m² along b, 229 along a and 22000 normal to the ab plane, with a harmonic mean of 129. A product of over 999 isn't given as a value, since it is only rough, and the k-mesh's noise can make it far too low.", "A plasma frequency under 0.2 eV may be mostly the k-mesh's noise.", "In this method it has few carriers, whose number rests on a slight overlap of the bands, so these figures are only rough.", "The remaining notes are on the crystal's structure and ground state.", "The ground state's moments on uranium are the spins alone, without the orbital moments that spin–orbit coupling brings. The real moments on uranium, and their order, may be quite different, and in many such metals they vanish.", "Spin–orbit coupling takes the ground state's density of states at the Fermi level from 0.29 to 0.47 per eV per atom."]}, "run_times": {"this_property": ["r²SCAN+rVV10 single point with band energies, 9 runs (6 atoms, 676 k-points, spin-polarised): from 45 s (bands at 320 k-points) to 2.0 min (bands at 1,118 k-points) on 16 vCPUs (Intel Xeon), summing to 12 min.", "BoltzTraP2, band interpolation and Boltzmann transport, 3 runs (6 atoms, 8 bands): from 4 s (148 irreducible k-points) to 8 s (1,067 irreducible k-points) on 4 vCPUs (AMD EPYC), summing to 16 s.", "BoltzTraP2, band interpolation and Boltzmann transport (6 atoms, 8 bands, 3,354 irreducible k-points): 29 s on 32 vCPUs (AMD EPYC).", "Together these used 3.6 vCPU-hours."]}}